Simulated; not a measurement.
{"formula": "BaNb2O6", "space_group": "C222_1", "property": "point defect", "of": {"defect": "O vacancy", "site": ["O", "8c", -0.0021, 0.1589, 0.6146]}, "method": {"name": "r²SCAN supercell at one k-point, searched from several starting structures in PBEsol, corrected for its size, and set against HSE06's band edges", "program": "VASP 6.6.1, with our DFT code for the band edges and the permittivity, and pydefect 0.10.1 for the correction", "known_error": "Seven anion vacancies' levels were 0.6 eV from measured ones on average; formation energies were 0.5 eV off for Schottky and Frenkel pairs, nearly all in halides, and a like calculation of neutral oxygen vacancies was 0.8 eV off."}, "notes": ["In such a compound of Nb, HSE06's gap may be too wide as well as too narrow, and the levels' depths err with it. The edges' error also passes into the formation energies of charged states, and of those with a shallow or localised carrier.", "The remaining notes are on the crystal's structure and ground state.", "A real form can lie above another if it is made at high pressure or temperature. DFT can also misrank two forms, as r²SCAN puts rutile above anatase, and hcp Co above bcc.", "In a wide-gap oxide of Ti, V, Nb, Ta, Mo or W, the gap in r²SCAN is typically 0 to 15% below the measured edge of absorption, by our tests."], "caution": "Some of these results are doubtful; see the notes after them.", "values": {"host_band_gap_eV": 4.45, "stable_charges": [2, 1, 0], "further_charges_may_be_stable": true, "transition_levels": [{"charges": "+2/+1", "above_valence_band_eV": 3.96, "below_conduction_band_eV": 0.49, "kind": "electron localised at the defect"}, {"charges": "+1/0", "above_valence_band_eV": null, "below_conduction_band_eV": null}], "formation_energy_with_fermi_level_at_valence_band_top_eV": {"+2": -6.89, "+1": -2.93, "0": null}, "formation_energy_with_fermi_level_in_mid_gap_eV": -2.45, "growth_for_these_energies": {"favours_the_defect": "most", "chemical_potentials_from_elements_at_0_K_eV": {"O": -3.79}, "in_equilibrium_with": ["solid BaNb₈O₁₄ from the Materials Project", "solid Ba₃Nb₅O₁₅ from the Materials Project"]}, "opposite_growth": {"chemical_potentials_from_elements_at_0_K_eV": {"O": -1.1}, "in_equilibrium_with": ["O₂ gas at 1000 K and 1 bar"], "adds_to_formation_energy_eV": 2.69}, "unpaired_electrons": {"+2": 0, "+1": 1}, "capture_of_a_carrier": {"charge_before": 1, "captures": "hole", "zero_phonon_line_eV": 3.96, "relaxation_energy_eV": 1.01, "mean_phonon_energy_meV": 70, "huang_rhys_factor": 14.4, "classical_barrier_to_nonradiative_capture_eV": 2.17, "emission_peak_if_radiative_eV": 2.95, "emission_width_at_300_K_eV": 0.67}}, "structure": {"cell": {"a": 7.821, "b": 12.28, "c": 10.34}, "sites": [["Ba", "4b", 0, 0.0735, 0.25], ["Ba", "4b", 0, 0.6304, 0.25], ["Nb", "8c", 0.2284, 0.3617, 0.0722], ["Nb", "8c", 0.2318, 0.1431, 0.9228], ["O", "4a", 0.1979, 0, 0], ["O", "4a", 0.8089, 0, 0], ["O", "8c", -0.0003, 0.3799, 0.4649], ["O", "8c", -0.0021, 0.1589, 0.6146], ["O", "8c", 0.2197, 0.201, 0.3914], ["O", "8c", 0.2147, 0.4189, 0.25], ["O", "8c", 0.2191, 0.2035, 0.1078]], "relaxed_in": "r²SCAN", "starting_structure": "a measured one from the Crystallography Open Database"}, "ground_state": {"method": "r²SCAN", "program": "our DFT code", "energy_above_hull_meV_per_atom": 7, "magnetic_order": "none"}, "notes_on_the_results": {"notes": ["The perfect crystal gains by a distortion that a defect or a carrier set off in another calculation, so it is probably unstable at 0 K, and these numbers are for the undistorted form.", "Charges from +2 to 0 were calculated, in a supercell of 108 atoms whose images lie 10.3 Å apart. There, at one mean-value k-point, away from Γ, VASP relaxed eight defect structures with PBEsol, and then, with r²SCAN, the best at each charge that the defect held. A relaxation stops, often at its first step in the second functional, once it is predicted to gain under 4 meV more in the first or 8 meV in the second, and that gain is counted. One that runs out of steps may have up to 50 meV left. The size correction (after Kumagai and Oba) uses a static permittivity of 25 to 64 by axis. Of three sites it is on the one that is lowest at a charge of +2, by 1.13 and 1.73 eV in PBEsol. Its other charges were started only there, and on another site its levels may differ. Of the seven sites that O has, only three were calculated.", "Aligned by the mean electrostatic potential, HSE06's valence-band top lies 0.71 eV below r²SCAN's, and its conduction-band bottom 0.33 eV above r²SCAN's, whose gap is 3.40 eV with the supercell's settings. Unless it is said below, a deep level stays put while those edges move, so its depth changes by that edge's shift.", "At the level (+2/+1) the electron is localised on a pair of Nb that were 3.11 Å apart. Its energy is taken from the orbital that it fills, in the distorted cell with that orbital empty, since r²SCAN would spread it out, and moves with the conduction-band bottom from r²SCAN to HSE06. The level (+1/0) isn't given: a further electron may well be held like the one before it, but this method can't show how deeply. It isn't known whether the defect can turn negative.", "At a charge of +2, its 2 nearest Nb (at first 1.85 to 2.20 Å away) move by 0.2 to 0.6 Å outwards. At a charge of +1 the defect has the localised electron. It is shared by two Nb, which close from 3.11 to 2.91 Å and hold 38% and 32% of its orbital.", "At a charge of +1 the defect can capture a hole from the valence-band top, which frees 3.96 eV. The atoms then move, by 2.5 amu^½ Å in mass-weighted distance, and give 1.01 eV to phonons, so the emission peaks at 2.95 eV. Of that relaxation, 0.31 eV is the correction for the cell's size, mostly for the ions' polarisation beyond it. The motion and its forces are only those within the cell. By the forces that set off that motion, the phonons' mean energy is 70 meV, and so the Huang–Rhys factor is 14. That makes the band 0.62 eV wide at half its height in the cold, and 0.67 eV at 300 K. The two states' parabolas cross 2.2 eV up, which is the classical barrier to capture without light. Any error in HSE06's gap passes into these energies. Stiff modes rule the phonons' mean energy, so the Huang–Rhys factor is a lower bound. In our tests in GaN, this method's emission peaks were 0.15 to 0.9 eV too low.", "Whether the perfect crystal traps an electron as deeply isn't known.", "These numbers aren't settled, and are only for information. With the Fermi level at the valence-band top, the formation energy came out at 1.50 eV or less at a charge of 0. A bound isn't a run's energy, but that of the next charge with a weakly bound carrier added.", "O₂ is taken as no richer than at 1000 K and 1 bar, and all else is at 0 K. With the Fermi level less than 3.45 eV above the valence-band top its energy is below zero, so it would form until it had pushed the Fermi level back.", "The remaining notes are on the crystal's structure and ground state.", "The crystal lies 7 meV per atom above another structure of this formula, a measured one (COD 1534920) in space group P2_1/c."]}, "run_times": {"this_property": ["Our DFT code, r²SCAN single point (36 atoms, 24 k-points): 48 s on 4 vCPUs (Intel Xeon Platinum 8488C).", "Our DFT code, HSE06 single point with band energies (36 atoms, 16 k-points, bands at 4 k-points): 4.8 min on 16 vCPUs (AMD EPYC).", "Our DFT code, r²SCAN single point with band energies (36 atoms, 48 k-points, bands at 4 k-points): 3 s on one H100 GPU.", "Our DFT code, r²SCAN DFPT Γ-point phonons, permittivity and Born charges with their ground state (36 atoms, 24 k-points, further k-points of its own for the field's response): 3.8 min on 16 vCPUs (AMD EPYC).", "Our DFT code, r²SCAN DFPT Γ-point phonons with their ground state (36 atoms, 96 k-points): 6.4 min on 16 vCPUs (AMD EPYC).", "pydefect, finite-size charge corrections, 9 runs: 3 to 12 s each on 4 vCPUs (AMD EPYC), summing to 51 s.", "Its runs, timed or not, include those on the perfect crystal, and any on an element, but not those behind its hull of competing phases."]}}